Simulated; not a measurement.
{"material": "amorphous SiO₂/largely crystalline HfO₂ with an oxide layer of 50% Bi and 50% Sc, at 3.6×10¹⁴ cations/cm²", "family": "thinner and thicker dipole layers between amorphous silica and largely crystalline hafnia", "design": {"dopant": "Sc", "codopant": "Bi", "share": 50, "cations": 4}, "added_cations_1e14_per_cm2": {"Bi": 1.81, "Sc": 1.81}, "method": "Learned potentials made this structure. NEP89 quenched the two films, and PET-MAD relaxed them, and then, with every mass set to 25 u, melted the middle of the stack at 5000 K, held it at 3200 K for 4.5 ps, cooled it to 1400 K in 9 ps and then to 100 K, and relaxed it. r²SCAN at 500 eV (PAW, Γ point, dipole correction) then relaxed it for up to 12 steps, towards 0.12 eV/Å. Atoms tagged 0 stayed where the potentials put them, and those tagged 2 moved as one body. The undoped stacks' and crystalline oxides' values were calculated beforehand in the DFT code, with the same PAW files. A threshold shift is the vacuum step of a blank, which is the same stack with a layer of HfO₂, less this stack's. The blank's layer has as many cations as this one. What HSE06 adds to the blank is taken from a blank with eight. No cell was tested for whether bonds still join the silica to the hafnia.", "check_against_measurements": "At this dose the method failed its check. With La, Al and Y, mean shifts from the blank were 0.165 V off, where predicting no shift gives 0.166, though the three came out in the measured order. From the stack with no layer, which wasn't the check's zero, they were 0.05 V off. The measured values were interpolated or scaled from other doses, and the other elements and quantities are unchecked at this one. No measured shift was compared for Bi. Measured with Sc alone, in other stacks: −0.05 V for a whole film of its oxide, with fixed charge taken out (Adachi et al., ECS Transactions 11(4), 157, 2007).", "limits": "There is no silicon channel, gate metal or fixed charge, and the layer was put at the interface by hand. The potentials have no explicit long-range electrostatics. PET-MAD's energies favour large dipoles more than r²SCAN's do, so it probably exaggerates differences between layers. The slab's free faces can set its gap. The melt's height is fixed by an assumed volume for each oxide, which the added thickness mostly repeats.", "note": "This is one small glass. Its step scatters from glass to glass by 0.6 to 1.2 V, depending on the layer, so only the mean of many is a prediction. A state's shares are as the DFT code divides it among the atoms, and another division would give other shares.", "zero_of_the_shifts": "The blank only adds HfO₂ to HfO₂, which should shift nothing, yet its vacuum step lies 0.21 ± 0.05 V from that of the stack with no layer, for an unknown cause. So the zero of these shifts is unsure by about that much, and those from the blank were mostly more negative than the measured ones.", "threshold_shift_of_all_cells_V": {"mean": -0.332, "standard_error": 0.062, "cells": 126, "mean_from_the_stack_with_no_layer": -0.119}, "r2SCAN": {"vacuum_step_hafnia_less_silica_eV": -1.417, "slab_gap_eV": 3.918, "highest_filled_state_shares": {"O": 0.78, "Si": 0.01, "Hf": 0.03, "Sc": 0.01, "Bi": 0.17}, "lowest_empty_state_shares": {"O": 0.43, "Si": 0.01, "Hf": 0.19, "Sc": 0.03, "Bi": 0.33}, "threshold_shift_V": -0.375, "largest_force_left_eV_per_angstrom": 1.433, "dopants": {"Bi": {"effective_coordination_number": 4.02, "oxygen_bond_angstrom": 2.203, "share_of_its_oxygens_on_Si": 0.44, "share_of_its_oxygens_on_Hf": 0.67}, "Sc": {"effective_coordination_number": 4.39, "oxygen_bond_angstrom": 2.03, "share_of_its_oxygens_on_Si": 0.5, "share_of_its_oxygens_on_Hf": 0.75}}, "Si_O_Si_bridges": 44, "oxygens_on_one_Si": 9, "O_O_bonds": 0}, "structure_from_the_learned_potentials": {"cell_angstrom": [10.5, 10.5, 28.0], "elements": "O Si O O O O O O O O O O O Si Si Si O O Si Si O O O O Si Si O Si Si O Si O Si O O O O Si O Si Si O O O Si O O O O O Si O O O O O O O Si O Si O Si O O Si Si Si Si O O O O Hf O O O Hf O O O Hf O O Hf O O Hf Hf O O Hf O O O O Hf O O O O Hf Hf O Hf O Hf Hf O Hf O O O Hf O O Hf O O Hf O O O Hf Hf O Hf O O O O Hf Hf O O Hf O O O O O Hf O O O Sc Bi O O Bi O O O Sc", "tags": "1001100011101111001100100000111001101100011111010110100111100001110011001211212221112211222111111221212222212112122211212211211122122112211122211111111111", "positions_angstrom": [[0.849, 9.67, 11.559], [8.002, 7.991, 6.194], [7.133, 3.147, 7.565], [7.901, 6.626, 9.691], [1.107, 5.763, 10.862], [8.863, 3.274, 5.657], [6.727, 7.056, 5.807], [1.797, 2.548, 8.644], [1.735, 8.063, 9.711], [3.557, 7.856, 13.573], [3.918, 9.076, 10.997], [3.029, 1.208, 6.73], [0.073, 2.12, 10.705], [6.402, 0.998, 11.061], [0.018, 2.358, 12.316], [3.958, 9.131, 12.613], [7.755, 9.486, 5.532], [6.931, 1.698, 5.308], [4.711, 5.523, 11.659], [4.872, 2.839, 12.938], [6.109, 5.636, 7.94], [7.339, 0.576, 7.668], [1.783, 5.797, 13.643], [2.779, 5.827, 8.545], [5.842, 5.8, 6.353], [6.678, 1.872, 8.435], [9.803, 2.257, 8.113], [6.895, 0.259, 6.11], [4.866, 9.192, 9.672], [2.92, 10.298, 13.048], [0.696, 5.545, 12.443], [10.271, 7.116, 8.325], [10.006, 3.238, 6.794], [4.098, 4.117, 12.218], [9.247, 9.963, 13.595], [5.298, 10.439, 6.112], [5.787, 5.289, 10.468], [8.312, 0.762, 13.447], [10.113, 4.796, 7.24], [2.876, 5.554, 6.946], [8.895, 7.682, 8.983], [7.073, 2.029, 9.983], [9.085, 2.154, 13.01], [5.994, 10.24, 10.132], [0.627, 9.24, 10.037], [0.952, 1.276, 13.114], [8.03, 8.326, 7.778], [3.528, 6.412, 10.995], [1.516, 6.285, 6.361], [3.742, 2.304, 13.962], [1.282, 10.179, 13.007], [4.183, 9.732, 8.277], [7.427, 0.471, 12.137], [0.881, 2.665, 6.145], [4.234, 6.1, 6.222], [9.563, 8.746, 10.0], [5.426, 9.383, 13.258], [5.154, 1.722, 11.789], [2.261, 6.52, 9.971], [3.01, 3.944, 6.752], [10.464, 6.344, 6.901], [6.355, 4.455, 5.538], [4.367, 0.51, 7.315], [0.568, 3.875, 12.601], [5.275, 6.96, 16.073], [6.323, 6.337, 9.368], [2.219, 2.569, 7.064], [7.271, 3.165, 5.952], [0.456, 1.735, 9.175], [5.506, 7.74, 9.389], [9.401, 7.14, 5.895], [5.075, 1.674, 8.218], [3.609, 10.191, 18.618], [9.215, 10.142, 22.264], [4.088, 2.218, 19.056], [2.828, 9.129, 16.144], [5.715, 8.678, 20.871], [5.577, 6.811, 18.025], [2.215, 0.901, 20.684], [2.216, 3.426, 20.872], [7.466, 0.935, 22.64], [4.046, 3.517, 17.202], [9.025, 8.964, 18.109], [10.075, 7.36, 15.854], [7.464, 7.559, 21.161], [3.964, 6.186, 22.632], [3.612, 4.509, 15.592], [5.671, 7.598, 14.227], [2.216, 10.143, 22.266], [3.966, 8.994, 22.692], [9.213, 0.895, 20.681], [5.608, 0.017, 18.713], [7.603, 7.622, 14.39], [7.491, 1.114, 18.656], [9.942, 6.496, 12.804], [7.556, 6.375, 17.964], [7.474, 1.774, 16.623], [3.966, 0.936, 22.636], [2.216, 8.676, 20.873], [2.191, 6.812, 16.947], [5.716, 6.152, 20.679], [10.445, 3.335, 17.122], [3.965, 2.311, 21.165], [9.215, 3.421, 20.876], [5.715, 4.895, 22.261], [7.462, 3.745, 22.691], [3.964, 7.562, 21.162], [9.456, 7.042, 17.743], [7.464, 8.993, 22.687], [2.064, 5.65, 18.539], [1.021, 10.204, 18.322], [0.466, 3.742, 22.691], [5.675, 0.678, 16.844], [5.716, 10.144, 22.264], [9.217, 8.672, 20.873], [0.462, 6.184, 22.641], [9.538, 0.267, 18.623], [3.736, 7.506, 19.038], [9.219, 6.145, 20.68], [2.346, 8.667, 18.051], [2.21, 6.15, 20.682], [3.966, 3.745, 22.69], [10.5, 5.198, 17.938], [9.487, 8.008, 14.064], [0.465, 7.556, 21.166], [6.012, 3.314, 16.607], [2.284, 1.371, 18.558], [4.187, 5.17, 18.297], [0.466, 8.992, 22.692], [7.465, 6.186, 22.632], [5.534, 6.188, 12.88], [2.215, 4.894, 22.264], [7.464, 2.308, 21.166], [0.731, 7.449, 18.982], [2.044, 3.659, 17.97], [0.466, 2.307, 21.165], [5.715, 3.428, 20.87], [6.103, 8.702, 18.325], [7.499, 1.008, 14.813], [0.357, 2.098, 19.017], [5.718, 0.902, 20.684], [9.215, 4.893, 22.264], [0.463, 0.933, 22.636], [9.476, 1.37, 16.97], [0.73, 0.108, 9.126], [2.137, 7.487, 15.014], [4.029, 0.387, 15.366], [8.516, 3.583, 16.241], [0.844, 3.388, 15.47], [6.919, 4.606, 15.181], [6.245, 3.314, 13.645], [0.979, 8.944, 14.045], [2.963, 1.674, 16.649], [2.326, 3.849, 14.322]]}, "structure_after_r2SCAN": {"cell_angstrom": [10.5, 10.5, 28.0], "elements": "O Si O O O O O O O O O O O Si Si Si O O Si Si O O O O Si Si O Si Si O Si O Si O O O O Si O Si Si O O O Si O O O O O Si O O O O O O O Si O Si O Si O O Si Si Si Si O O O O Hf O O O Hf O O O Hf O O Hf O O Hf Hf O O Hf O O O O Hf O O O O Hf Hf O Hf O Hf Hf O Hf O O O Hf O O Hf O O Hf O O O Hf Hf O Hf O O O O Hf Hf O O Hf O O O O O Hf O O O Sc Bi O O Bi O O O Sc", "tags": "1001100011101111001100100000111001101100011111010110100111100001110011001211212221112211222111111221212222212112122211212211211122122112211122211111111111", "positions_angstrom": [[0.83, 9.704, 11.543], [8.002, 7.991, 6.194], [7.133, 3.147, 7.565], [7.892, 6.635, 9.685], [1.041, 5.898, 10.759], [8.863, 3.274, 5.657], [6.727, 7.056, 5.807], [1.797, 2.548, 8.644], [1.747, 8.133, 9.641], [3.628, 7.926, 13.348], [3.794, 9.272, 10.916], [3.029, 1.208, 6.73], [0.036, 2.154, 10.646], [6.539, 0.966, 11.073], [0.036, 2.485, 12.224], [3.784, 9.342, 12.527], [7.755, 9.486, 5.532], [6.931, 1.698, 5.308], [4.728, 5.624, 11.603], [5.045, 2.963, 12.888], [6.109, 5.636, 7.94], [7.339, 0.576, 7.668], [1.811, 5.906, 13.44], [2.779, 5.827, 8.545], [5.842, 5.8, 6.353], [6.678, 1.872, 8.435], [9.803, 2.257, 8.113], [6.895, 0.259, 6.11], [4.859, 9.236, 9.679], [2.673, 10.339, 13.148], [0.665, 5.634, 12.326], [10.271, 7.116, 8.325], [10.006, 3.238, 6.794], [4.181, 4.209, 12.207], [9.747, 10.292, 13.528], [5.298, 10.439, 6.112], [5.776, 5.29, 10.421], [8.48, 0.885, 13.362], [10.113, 4.796, 7.24], [2.876, 5.554, 6.946], [8.895, 7.682, 8.983], [7.158, 1.991, 9.958], [9.089, 2.336, 12.914], [6.026, 10.229, 10.168], [0.62, 9.275, 10.026], [0.987, 1.457, 13.034], [8.03, 8.326, 7.778], [3.511, 6.475, 10.958], [1.516, 6.285, 6.361], [3.878, 2.384, 13.85], [0.931, 10.259, 13.073], [4.183, 9.732, 8.277], [7.644, 0.389, 12.074], [0.881, 2.665, 6.145], [4.234, 6.1, 6.222], [9.564, 8.741, 10.002], [5.245, 9.71, 13.144], [5.37, 1.804, 11.804], [2.258, 6.594, 9.918], [3.01, 3.944, 6.752], [10.464, 6.344, 6.901], [6.355, 4.455, 5.538], [4.367, 0.51, 7.315], [0.603, 3.986, 12.431], [5.706, 7.059, 15.826], [6.316, 6.365, 9.355], [2.219, 2.569, 7.064], [7.271, 3.165, 5.952], [0.456, 1.736, 9.151], [5.484, 7.762, 9.442], [9.401, 7.14, 5.895], [5.075, 1.674, 8.218], [3.596, 10.473, 18.245], [9.276, 10.337, 21.944], [4.176, 2.408, 18.74], [2.888, 9.224, 15.863], [5.775, 8.873, 20.551], [5.604, 7.218, 17.824], [2.275, 1.096, 20.364], [2.276, 3.621, 20.552], [7.526, 1.13, 22.32], [4.224, 3.74, 16.873], [9.137, 9.276, 17.722], [9.505, 7.233, 15.761], [7.524, 7.755, 20.84], [4.024, 6.381, 22.312], [3.648, 4.724, 15.304], [5.694, 7.869, 13.996], [2.276, 10.338, 21.945], [4.027, 9.189, 22.372], [9.274, 1.09, 20.361], [5.556, 0.5, 18.319], [7.563, 8.323, 13.742], [7.528, 1.48, 18.311], [9.854, 6.477, 12.777], [7.512, 7.096, 18.441], [7.534, 2.205, 16.317], [4.026, 1.131, 22.316], [2.276, 8.871, 20.553], [2.131, 6.999, 16.696], [5.776, 6.347, 20.359], [10.518, 3.632, 16.871], [4.025, 2.506, 20.845], [9.275, 3.616, 20.556], [5.776, 5.09, 21.941], [7.522, 3.94, 22.371], [4.024, 7.757, 20.842], [9.423, 7.288, 17.772], [7.524, 9.189, 22.367], [2.157, 5.828, 18.267], [1.05, 10.488, 17.954], [0.527, 3.938, 22.371], [5.564, 1.485, 16.581], [5.776, 10.339, 21.944], [9.277, 8.868, 20.553], [0.523, 6.379, 22.321], [9.58, 0.57, 18.272], [3.775, 7.761, 18.726], [9.279, 6.34, 20.36], [2.347, 8.92, 17.753], [2.27, 6.345, 20.362], [4.026, 3.94, 22.37], [10.544, 5.432, 17.801], [9.509, 8.035, 13.984], [0.525, 7.751, 20.846], [6.211, 3.922, 16.408], [2.307, 1.647, 18.221], [4.251, 5.434, 17.948], [0.526, 9.187, 22.372], [7.525, 6.382, 22.312], [5.609, 6.358, 12.752], [2.275, 5.089, 21.944], [7.524, 2.503, 20.846], [0.766, 7.742, 18.716], [2.152, 3.876, 17.693], [0.526, 2.503, 20.845], [5.775, 3.623, 20.55], [5.881, 9.192, 17.698], [7.611, 1.032, 14.704], [0.399, 2.356, 18.718], [5.778, 1.097, 20.363], [9.276, 5.088, 21.944], [0.523, 1.128, 22.316], [9.525, 1.707, 16.653], [0.712, 0.12, 9.091], [2.296, 7.48, 14.775], [4.042, 0.569, 15.144], [8.634, 3.945, 15.987], [0.878, 3.709, 15.209], [7.131, 5.036, 14.885], [6.371, 3.478, 13.64], [0.945, 8.803, 13.998], [2.889, 1.92, 16.312], [2.4, 3.925, 14.071]]}, "run_times": ["melt and quench of 2 cells with the learned potential PET-MAD, 64 runs (154 atoms): 2,175 to 4,203 s each on 4 vCPUs (AMD EPYC, Intel Xeon).", "r²SCAN relaxation, 128 runs (154 atoms): 75 to 1,168 s each on 16 vCPUs (AMD EPYC, Intel Xeon).", "HSE06 single point, 4 runs (154 atoms): 345 to 671 s each on 16 vCPUs (AMD EPYC, Intel Xeon)."]}